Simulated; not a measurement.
{"formula": "Mg2Pb", "space_group": "Fm-3m", "property": "the elastic constants, and the bulk, shear and Young's moduli", "method": {"name": "small strains, starting from the crystal as relaxed in RPBE", "program": "our DFT code", "run_in": "RPBE", "as_run": ["Our DFT code strained the relaxed crystal, in RPBE."], "in_general": "The cell is strained slightly along each independent direction, its atoms are relaxed, and the elastic constants are read from the stresses, in the ground state's own method and magnetic order. The moduli are Hill's means for a dense polycrystal at 0 K. They say how a perfect crystal gives at first, and nothing of when it yields or breaks. Our DFT code, VASP or ABINIT gives the forces and stresses, and our own scripts fit the constants to them. Outside our DFT code they also relax the atoms, and they correct VASP's stress for its cutoff."}, "notes": ["Our DFT code strained the relaxed crystal, in RPBE."], "structure": {"cell": {"a": 6.999}, "sites": [["Mg", "8c", 0.25, 0.25, 0.25], ["Pb", "4a", 0, 0, 0]], "relaxed_in": "RPBE", "starting_structure": "a measured one from the Crystallography Open Database"}, "values": {"bulk_modulus_in_GPa": 32, "shear_modulus_in_GPa": 21, "Young's_modulus_in_GPa": 52}, "notes_on_the_results": {"notes": ["Elastic constants in GPa (atoms relaxed under strains of about 2%): C₁₁ = 55.6, C₁₂ = 20.4, C₄₄ = 24.3.", "A polycrystal, by Hill's mean: bulk modulus 32.2 GPa, shear modulus 21.4 GPa, Young's modulus 52.5 GPa, Poisson's ratio 0.23."]}, "run_times": {"this_calculation": ["Our DFT code, RPBE relaxation in a fixed cell for the elastic constants, 2 runs (3 atoms, 15×15×15 k-mesh, 3 steps): 7 to 11 s each on 16 vCPUs (Intel Xeon)."]}}